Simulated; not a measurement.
{"formula": "Sc3Zn2Sn", "space_group": "Cmmm", "property": "Mössbauer parameters", "of": {"nucleus": "119Sn"}, "method": {"name": "r²SCAN", "program": "dft", "known_error": "In our tests its isomer shifts missed 27 measured ones by 0.12 mm/s on average, and its splittings were typically a quarter off, and too large for tin(II)."}, "notes": ["The parameters are for atoms at rest. Velocities are for the γ ray of 23.87 keV. The splitting has the sign of eQVzz, for the excited level's tabulated quadrupole moment Q of −132 mb (Stone, IAEA, INDC(NDS)-0833, 2021).", "The isomer shift is against CaSnO₃ or SnO₂, from the density at the nucleus by a straight line that is fitted to the measured shifts of 27 sites. How well it ranks similar crystals hasn't been tested.", "Spin–orbit coupling is left out, which can move the gradients at and beside Sn. In our tests it moved some heavy elements' by next to nothing, and Bi's in Bi₂Se₃ by over half.", "Where the asymmetry is near 1, the signs and Vzz's axis say little."], "values": {"sites": {"Sn": {"isomer_shift_mm_per_s": 1.86, "quadrupole_splitting_mm_per_s": -0.56, "Vzz_1e21_V_per_m2": 5.9, "asymmetry": 0.97, "Vzz_axis": "along c"}}}, "structure": {"cell": {"a": 4.785, "b": 14.376, "c": 3.458}, "sites": [["Sc", "2a", 0, 0, 0], ["Sc", "4i", 0, 0.3268, 0], ["Zn", "4j", 0, 0.172, 0.5], ["Sn", "2c", 0.5, 0, 0.5]], "relaxed_in": "r²SCAN", "starting_structure": "a calculated one from the Alexandria database"}, "ground_state": {"method": "r²SCAN", "program": "dft", "energy_above_hull_meV_per_atom": 91, "magnetic_order": "none"}, "notes_on_the_results": {"notes": ["By Löwdin's projections, Sn's valence shell holds 1.45 s and 3.47 p electrons, of which the p orbital along the axis of Vzz holds 1.02 electrons, and the two across it 1.22 each on average. These counts move charge from anions to cations, so they compare only between sites with like neighbours, and to about 0.03 electron. In our tests an imbalance of under 0.2 electron followed the gradient poorly. In a few test crystals an s electron was worth about +3.6 mm/s of shift, and a p electron −0.4."]}, "run_times": {"this_property": ["r²SCAN single point with electric field gradients, 2 runs (6 atoms): 14 s (1,650 k-points) and 18 s (3,264 k-points) on 16 vCPUs (AMD EPYC).", "r²SCAN single point (6 atoms, 756 k-points): 29 s on 4 vCPUs (AMD EPYC).", "Together these used 10 vCPU-minutes."]}}